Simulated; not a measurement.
{"formula": "V2O5", "space_group": "Cc", "property": "point defect", "of": {"defect": "Si on V's site", "site": ["V", "4a", 0, 0.1266, 0]}, "method": {"name": "HSE06 supercell at one k-point, with the atoms held where r²SCAN left them after a search in PBEsol, and corrected for its size", "program": "VASP 6.6.1, with our DFT code for the band gap and the permittivities, and pydefect 0.10.1 for the correction", "known_error": "Only two deep acceptors' levels were checked, which were 0.06 and 0.13 eV deeper than measured; it binds localised holes less deeply than our study in r²SCAN, by up to 2 eV in the widest gaps."}, "notes": ["This Si has no valence electron left to give once the defect's charge is −1, so at +1 the further holes are on the host's atoms. Only the nearest neighbours are listed, so longer bonds may be left out.", "The remaining notes are on the crystal's structure and ground state.", "The gap in r²SCAN is typically 20 to 30% too narrow, by our tests."], "caution": "Some of these results are doubtful; see the notes after them.", "structure": {"cell": {"a": 7.603, "b": 7.31, "c": 7.568, "beta": 116.41}, "sites": [["V", "4a", 0, 0.1266, 0], ["V", "4a", 0.2024, 0.2708, 0.7061], ["O", "4a", 0.1191, 0.2632, 0.9038], ["O", "4a", 0.1623, -0.0197, 0.1732], ["O", "4a", 0.3306, 0.5039, 0.3222], ["O", "4a", 0.3906, 0.245, 0.6119], ["O", "4a", 0.5167, 0.1575, 0.0203]], "relaxed_in": "r²SCAN", "starting_structure": "a calculated one from the Open Quantum Materials Database"}, "values": {"host_band_gap_eV": 2.98, "stable_charges": [1, 0, -1], "transition_levels": [{"charges": "+1/0", "above_valence_band_eV": 0.53, "below_conduction_band_eV": 2.45}, {"charges": "0/-1", "above_valence_band_eV": 0.65, "below_conduction_band_eV": 2.32}]}, "ground_state": {"method": "r²SCAN", "program": "our DFT code", "energy_above_hull_meV_per_atom": 15, "magnetic_order": "none"}, "notes_on_the_results": {"notes": ["Charges from +3 to −1 were calculated, in a supercell of 70 atoms whose images lie 10.5 Å apart. There, at one mean-value k-point, away from Γ, VASP relaxed 15 defect structures with PBEsol, and then, with r²SCAN, the best at each charge that the defect held. A relaxation stops, often at its first step in the second functional, once it is predicted to gain under 4 meV more in the first or 8 meV in the second, and that gain is counted. One that runs out of steps may have up to 50 meV left. The size correction (after Kumagai and Oba) uses a static permittivity of 16 to 34 by axis. Of two sites it is on the one that is lowest at a charge of −1, by 1.03 eV in PBEsol. Its other charges were started only there, and on another site its levels may differ.", "VASP then ran HSE06 on three of the defect's structures and on the perfect cell, with the atoms held. Those are the states that were stable in r²SCAN or might become so, and the hybrid hasn't tested any other charge. The valence-band top is the perfect cell's highest level, moved by r²SCAN's step from its k-point to the true top, and the gap of 3.0 eV is HSE06's by our DFT code.", "As the Fermi level rises through the gap, the defect's charge goes from +1 to 0, then −1. (+1/0) lies 0.53 eV above the valence-band top and 2.45 eV below the conduction-band bottom. (0/−1) lies 0.65 eV above the valence-band top and 2.32 eV below the conduction-band bottom.", "Counting from the valence-band top, the study from r²SCAN's energies, in the same gap, has (+1/0) unsettled at 0.17 eV; (0/−1) at 0.74 eV. That study's energy at a charge of 0 isn't plain r²SCAN's, whose self-interaction tends to spread a carrier. The trapped hole's energy is taken from its orbital, as calculated in the same structure without that carrier.", "At a charge of −1, it has 4 O at 1.62 to 1.65 Å, where V had 4 O at 1.68 to 1.72 Å. At a charge of 0, with one unpaired electron and 52% of the atoms' spin on one O, it has 4 O at 1.61 to 1.65 Å, where V had 4 O at 1.68 to 1.72 Å. At a charge of +1, it has 4 O at 1.57 to 1.69 Å, where V had 4 O at 1.68 to 1.72 Å, and lies 0.3 Å off the site, and one O atom has moved 0.8 Å off its site.", "At a charge of 0, HSE06 leaves a force of 1.2 eV/Å, net of any in the perfect cell, on an atom, so that state might gain up to some tenths of an eV by relaxing. With self-interaction taken out, the study in r²SCAN traps a hole 0.74 eV from the valence-band top, at a charge of 0. Methods can differ by half an eV or more on such a carrier, even on one structure.", "The charge 0 is stable by only 0.06 eV, which is within this method's error, so it may not be stable at all. In the study in r²SCAN, the last hole at a charge of +1 is bound hardly more deeply, if at all, than one that traps itself in the perfect crystal, which gains 0.35 eV with its self-interaction avoided. So it may belong or pass to the host, and that charge may not be stable. In such a compound of V, HSE06's gap may be too wide as well as too narrow, and the levels' depths err with it.", "The remaining notes are on the crystal's structure and ground state.", "The crystal lies 15 meV per atom above another structure of this formula, one from our own calculations in space group P4/n."]}, "run_times": {"this_property": ["Our DFT code, r²SCAN single point (14 atoms, 63 k-points): 11 s on 4 vCPUs (AMD EPYC).", "Our DFT code, HSE06 single point with band energies (14 atoms, 63 k-points, bands at 2 k-points): 73 s on 16 vCPUs (AMD EPYC).", "Our DFT code, r²SCAN single point with band energies (14 atoms, 96 k-points, bands at 4 k-points): 15 s on 4 vCPUs (AMD EPYC).", "Our DFT code, r²SCAN DFPT Γ-point phonons, permittivity and Born charges with their ground state (14 atoms, 100 k-points, further k-points of its own for the field's response): 50 s on 16 vCPUs (AMD EPYC).", "pydefect, finite-size charge corrections, 24 runs: 2 to 3 s each on 4 vCPUs, summing to 58 s.", "Its runs, timed or not, include those on the perfect crystal, and the semilocal search for the defect's structures."]}}